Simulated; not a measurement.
{"formula": "AsTeSe3", "space_group": "P2_1/m", "property": "relaxed structure and formation energy", "method": {"name": "r²SCAN+rVV10", "program": "dft", "known_error": "On layered crystals in our tests, it missed measured formation enthalpies by 0.08 eV per atom and volumes by 1.9% on average. Its competing phases and elements may have used any of our builds. Put on one zero, their energies agreed within 0.13 meV per atom in nine of ten, but about one magnetic run in fifty ended in another state."}, "notes": ["The values with spin–orbit coupling rest on a further run, with no atom moved. All the others leave it out.", "The hull is built from a list of measured and predicted phases of these elements, in the same method. Most of those were relaxed by a learned potential and then loosely by DFT, which in a few left the potential's cell as it was.", "The states at the Fermi level are averaged over about 0.1 eV.", "A label such as Se1 counts that element's sites, in the structure's order.", "The formation energy is relative to grey As, trigonal Te and trigonal Se.", "Our list of phases has no other structure of this formula, so none was compared."], "caution": "Some of these results are doubtful; see the notes after them.", "values": {"formation_energy_eV_per_atom": 0.012, "energy_above_hull_meV_per_atom": 87, "cohesive_energy_eV_per_atom": 2.72, "band_gap_eV": 0.0, "states_at_fermi_level_per_eV_per_atom": 0.2, "unenhanced_sommerfeld_coefficient_mJ_per_K2_per_mol_of_atoms": 0.47, "density_g_per_cm3": 5.56, "volume_Å3_per_atom": 26.26, "magnetic_order": "none", "formation_energy_with_spin_orbit_eV_per_atom": 0.013, "band_gap_with_spin_orbit_eV": 0.0, "states_at_fermi_level_with_spin_orbit_per_eV_per_atom": 0.21, "dimensions_of_bonding": 2, "is_polar": false, "nearest_neighbours_Å": {"As–Se": 2.5, "Te–Se": 2.66}, "neighbours": {"As": "6 Se (3 at 2.50 to 2.58 and 3 at 2.90 to 3.05 Å)", "Te": "4 Se (2 at 2.66 and 2 at 2.93 Å)", "Se1": "2 As at 2.50 Å (98° apart)", "Se2": "2 Te at 2.66 Å and 1 As at 2.90 Å", "Se3": "3 As (1 at 2.58 and 2 at 3.05 Å) and 2 Te at 2.93 Å"}, "lowest_mixture_of_other_formulas": [{"formula": "As2Se3", "space_group": "P2_1/c", "share_of_atoms": 0.5, "formation_energy_eV_per_atom": -0.137, "structure_is_from": "the Materials Project"}, {"formula": "TeSe2", "space_group": "C2", "share_of_atoms": 0.4, "formation_energy_eV_per_atom": -0.014, "structure_is_from": "the Materials Project"}, {"formula": "Te2Se", "space_group": "C2", "share_of_atoms": 0.1, "formation_energy_eV_per_atom": -0.019, "structure_is_from": "our own calculations"}], "energy_above_that_mixture_meV_per_atom": 87}, "structure": {"cell": {"a": 7.44, "b": 3.771, "c": 9.359, "beta": 90.07}, "sites": [["As", "2e", 0.0548, 0.25, 0.1927], ["Te", "2e", 0.4418, 0.25, 0.8095], ["Se", "2e", 0.0387, 0.25, 0.648], ["Se", "2e", 0.3959, 0.25, 0.3438], ["Se", "2e", 0.7775, 0.25, 0.0265]], "relaxed_in": "r²SCAN+rVV10", "before_relaxation": {"source": "a calculated one from the Alexandria database", "space_group": "P2_1/m", "cell": {"a": 7.479, "b": 3.823, "c": 9.768, "beta": 90.33}, "sites": [["As", "2e", 0.0699, 0.25, 0.1873], ["Te", "2e", 0.4332, 0.25, 0.8169], ["Se", "2e", 0.0254, 0.25, 0.6584], ["Se", "2e", 0.3914, 0.25, 0.3271], ["Se", "2e", 0.7727, 0.25, 0.024]]}}, "notes_on_the_results": {"notes": ["DFT reaches this structure both by itself and after a learned potential has taken the relaxation's first steps. Its relaxation looked for no distortion of lower symmetry, except any that an order of spins or orbitals brings. A separate calculation of its harmonic phonons, in the same method, gave an imaginary mode. That may mean that the crystal would distort at 0 K, but in a metal or a magnet it can also be only an error of that calculation. These values are for the structure as given.", "Through its 6 Se, As shares edges with 4 As and 1 Te, and corners with 6 Te. Through its 4 Se, Te shares edges with 1 As and 2 Te, and corners with 6 As.", "The strongest bonds, judged by their lengths, form layers, and the shortest contact between those is As–Se at 3.05 Å.", "No lower state came from starting with parallel or opposed spins.", "Its electrons could fill whole bands, but these overlap the next by at least 1.07 eV."]}, "run_times": {"relaxation_and_ground_state": ["The learned potential PET-MAD, first guess at the structure, which DFT may not use (10 atoms): 12 s on 4 vCPUs (Intel Xeon).", "r²SCAN+rVV10 single point, 7 runs (10 atoms): from 8 s (144 k-points, light settings) to 35 s (120 k-points, spin-polarised, light settings) on 4 vCPUs, summing to 2.1 min.", "r²SCAN+rVV10 single point, 4 runs (spin-polarised, light settings): from 7 s (10 atoms, 120 k-points) to 33 s (20 atoms, 60 k-points) on 16 vCPUs, summing to 70 s.", "r²SCAN+rVV10 single point, 2 runs (20 atoms, spin-polarised, light settings): 3 s (60 k-points) and 3 s (72 k-points) on one H100 GPU.", "r²SCAN+rVV10 relaxation, 2 runs (10 atoms): 5 s (336 k-points, 6 steps) and 8 s (140 k-points, 17 steps) on one H100 GPU.", "r²SCAN+rVV10 relaxation, 3 runs (10 atoms): from 36 s (60 k-points, 11 steps) to 86 s (144 k-points, 9 steps) on 4 vCPUs (Intel Xeon), summing to 3.0 min.", "r²SCAN+rVV10 relaxation (10 atoms, 60 k-points, 9 steps): 8 s on 16 vCPUs (AMD EPYC).", "r²SCAN+rVV10 single point with band energies (10 atoms, 168 k-points, bands at 253 k-points): 3 s on one H100 GPU.", "r²SCAN+rVV10 single point with density of states (10 atoms, 72 k-points, 576-point k-mesh for the density of states): 31 s on 4 vCPUs (Intel Xeon 6975P-C).", "r²SCAN+rVV10+SOC single point with density of states (10 atoms, 72 k-points, 576-point k-mesh for the density of states): 29 s on 16 vCPUs (AMD EPYC).", "Together these used 52 vCPU-minutes and 22 s of an H100."]}}